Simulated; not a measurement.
{"formula": "SiC", "space_group": "P6_3mc", "property": "a dopant's or impurity's charge states, levels and formation energy", "of": {"defect": "Zn on Si's site", "site": ["Si", "2b", "1/3", "2/3", 0.2501]}, "series": ["Guests on Si's site in SiC (P6_3mc)", "Zn on Si's site in different crystals"], "results": {"r²SCAN": {"method": {"name": "r²SCAN supercell at one k-point, searched from several starting structures in PBEsol, corrected for its size, and set against HSE06's band edges, with the energies of the states that are stable or nearly so from a larger supercell of 184 atoms", "program": "VASP 6.6.1 for the supercells and the alignment of the band edges, and our DFT code for the host's permittivities, gap in HSE06 and competing phases, with our own scripts for the search, the relaxations and the size correction", "known_error": "As it's run here, against 16 measured levels of s and p elements on a site (12 in Si or Ge), this method was 0.09 eV off on average, or 7% of the gap (34% at worst), where guessing mid-gap is 31% off. That passed our mark. It gave no value for 2 more. The tests of the method as it's run here weren't blind: the calculation, and our rules for which values count, were refined after results on those cases had been seen, though nothing was fitted to them. Formation energies were checked only for 8 interstitial 3d metals in Si, and were 0.43 eV (16%) from measured ones on average, and mostly too low.", "formation_energies": "They are VASP's, all lowered by 0.04 eV, which is our DFT code's difference from it on single points at a charge of −2, each with its own elements. That is because VASP's PAW files here are lighter."}, "values": {"host_band_gap_in_HSE06_eV": 3.14, "stable_charges": [0, -1, -2], "further_charges_may_be_stable": true, "transition_levels": [{"charges": "0/-1", "above_valence_band_eV": null, "below_conduction_band_eV": null}, {"charges": "-1/-2", "above_valence_band_eV": 1.47, "below_conduction_band_eV": 1.67}], "formation_energy_with_fermi_level_at_valence_band_top_eV": {"0": null, "-1": 5.0, "-2": 6.47}, "formation_energy_with_fermi_level_in_mid_gap_eV": 3.33, "growth_for_these_energies": {"favours_the_defect": "most", "chemical_potentials_from_elements_at_0_K_eV": {"Zn": 0.0, "Si": -0.59}, "in_equilibrium_with": ["elemental C", "elemental Zn"]}, "unpaired_electrons": {"0": 2, "-1": 1, "-2": 0}, "capture_of_a_carrier": {"charge_before": -1, "captures": "electron", "zero_phonon_line_eV": 1.67, "relaxation_energy_eV": 0.24, "mean_phonon_energy_meV": 85, "huang_rhys_factor": 2.8, "classical_barrier_to_nonradiative_capture_eV": 2.18, "emission_peak_if_radiative_eV": 1.44, "emission_width_at_300_K_eV": 0.35}}, "bader_charges": {"method": "Bader's partition of r²SCAN's density in our DFT code, on VASP's structures and spins, in units of e. They are usually much smaller than formal charges.", "by_the_cell's_charge": {"0": {"guest": 0.88, "atom_that_it_replaces": 2.88, "nearest_neighbours": [{"element": "C", "count": 4, "mean_charge": -2.5, "in_the_perfect_crystal": -2.89}]}, "−1": {"guest": 0.87, "atom_that_it_replaces": 2.88, "nearest_neighbours": [{"element": "C", "count": 4, "mean_charge": -2.62, "in_the_perfect_crystal": -2.89}]}, "−2": {"guest": 0.86, "atom_that_it_replaces": 2.88, "nearest_neighbours": [{"element": "C", "count": 4, "mean_charge": -2.73, "in_the_perfect_crystal": -2.89}]}}}, "second_code": {"method": "Our DFT code repeated the stable states in r²SCAN as single points on VASP's structures and spins, with its own PAW files and its own energies of the elements. It then searched each for a lower electronic state, with the spin free and the atoms held. The structures, the band edges, any change in a larger supercell and any hydrogen-like estimate are taken from the first calculation, so those aren't checked.", "levels_above_valence_band": {"(−1/−2)": {"VASP_eV": 1.47, "dft_eV": 1.45, "difference_as_percent_of_the_gap": -0.4}}, "formation_energy_from_the_elements_in_mid_gap": {"VASP_eV": 3.96, "dft_eV": 3.92, "difference_as_percent": -0.9}, "search_by_charge": {"0": "It found no state more than 0.05 eV lower.", "−1": "It found no state more than 0.05 eV lower.", "−2": "It found no state more than 0.05 eV lower."}}}, "HSE06": {"method": {"name": "HSE06 supercell at one k-point, with the atoms relaxed from where r²SCAN left them after a search in PBEsol, and corrected for its size, with r²SCAN's changes of energy in a larger supercell of 184 atoms", "program": "Our DFT code, after the semilocal runs in VASP 6.6.1, with our own scripts for the search, the relaxations and the size correction", "known_error": "As it's run here, against 18 measured levels of s and p elements on a site (13 in Si or Ge), this method was 0.08 eV off on average, or 9% of the gap (36% at worst), and mostly too high, where guessing mid-gap is 32% off. That passed our mark. The tests of the method as it's run here weren't blind: the calculation, and our rules for which values count, were refined after results on those cases had been seen, though nothing was fitted to them."}, "values": {"host_band_gap_eV": 3.14, "stable_charges": [1, 0, -1, -2], "transition_levels": [{"charges": "+1/0", "above_valence_band_eV": 0.24, "below_conduction_band_eV": 2.9}, {"charges": "0/-1", "above_valence_band_eV": 0.74, "below_conduction_band_eV": 2.4}, {"charges": "-1/-2", "above_valence_band_eV": 1.24, "below_conduction_band_eV": 1.9}]}}, "DD-RSH-CAM": {"method": {"name": "DD-RSH-CAM supercell at one k-point, with the atoms relaxed from where r²SCAN left them after a search in PBEsol, and corrected for its size, with r²SCAN's changes of energy in a larger supercell of 184 atoms", "program": "Our DFT code, after the semilocal runs in VASP 6.6.1, with our own scripts for the search, the relaxations and the size correction", "known_error": "As it's run here, against 16 measured levels of s and p elements on a site (13 in Si or Ge), this method was 0.10 eV off on average, or 10% of the gap (42% at worst), and mostly too high, where guessing mid-gap is 31% off. That passed our mark. It gave no value for 2 more. The tests of the method as it's run here weren't blind: the calculation, and our rules for which values count, were refined after results on those cases had been seen, though nothing was fitted to them."}, "values": {"host_band_gap_eV": 3.34, "stable_charges": [1, 0, -1, -2], "transition_levels": [{"charges": "+1/0", "above_valence_band_eV": 0.44, "below_conduction_band_eV": 2.9}, {"charges": "0/-1", "above_valence_band_eV": 0.92, "below_conduction_band_eV": 2.42}, {"charges": "-1/-2", "above_valence_band_eV": 1.4, "below_conduction_band_eV": 1.93}], "capture_of_a_carrier": {"charge_before": -1, "captures": "electron", "zero_phonon_line_eV": 1.93, "relaxation_energy_eV": 0.36, "mean_phonon_energy_meV": 77, "huang_rhys_factor": 4.7, "classical_barrier_to_nonradiative_capture_eV": 1.7, "emission_peak_if_radiative_eV": 1.57, "emission_width_at_300_K_eV": 0.41}}}}, "formation_energy_from_the_elements_in_mid_gap": {"about": "The guest comes from its element at 0 K, and any atom that it replaces returns to its own, so no compound limits their chemical potentials. The Fermi level is in the middle of HSE06's gap, and each method has its own lowest charge there. The elements have r²SCAN's structures and magnetic orders in each method, but for weak moments and moves worth under 0.05 eV, and any change that r²SCAN found in a larger supercell is added in each. Unless it's noted otherwise, the r²SCAN and rev-vdW-DF2 values are VASP's, shifted by our DFT code's difference from it on single points in r²SCAN. The HSE06 value comes from the same code and supercells as its levels, with no dispersion forces. The rev-vdW-DF2 value comes from single points in VASP on r²SCAN's structures and spins, at each charge within 0.5 eV of the lowest in r²SCAN. HSE06's and rev-vdW-DF2's formation energies haven't been checked against measurements.", "r²SCAN": {"program": "VASP, shifted towards our DFT code", "charge": -2, "energy_eV": 3.92}, "HSE06": {"program": "our DFT code", "charge": -2, "energy_eV": 3.95, "by_charge_with_fermi_level_at_valence_band_top_eV": {"+1": 4.87, "0": 5.11, "−1": 5.85, "−2": 7.09}}, "rev-vdW-DF2": {"program": "VASP, shifted towards our DFT code", "charge": -2, "energy_eV": 3.79}, "agreement": {"on_the_sign": "they agree", "spread_eV": 0.16, "spread_as_percent_of_the_mean_size": 4}}, "explaining_quantities": {"about": "These are for the first supercell, and the charges that came out stable, except those whose energy is only an estimate. Each functional relaxes from the last one's structure, and stops once it's predicted to gain under 8 meV more (16 in r²SCAN, after its first step), so distances may be a few hundredths of an Å off its own minimum, or still the last one's. One k-point can split bonds that should be equal, by as much as 6% for a soft centre in a narrow gap, and so a splitting of that size doesn't show a real distortion. A guest's move off its site may be false too. Orbitals are Kohn–Sham ones at the supercell's one k-point, which misses the band edges, and count from that functional's own valence-band top with no correction for the cell's charge, so they aren't transition levels. The nearest atoms needn't all be bonded.", "host_band_edges_on_r²SCAN's_structure_with_the_mean_potentials_aligned": {"r²SCAN": {"valence_band_top_eV": 0.0, "conduction_band_bottom_eV": 2.61}, "HSE06": {"valence_band_top_eV": -0.48, "conduction_band_bottom_eV": 2.66}}, "host_static_permittivity_in_r²SCAN_principal_values": [9.8, 9.8, 10.4], "r²SCAN": {"moments_and_shares": "within VASP's atomic spheres", "nearest_atoms_of_the_replaced_atom_Å": {"C": [1.89, 1.89, 1.89, 1.89]}, "by_charge": {"0": {"is_settled": false, "nearest_atoms_Å": {"C": [1.98, 2.03, 2.08, 2.08]}, "guest_off_its_site_Å": 0.05, "largest_move_of_a_host_atom_Å": 0.16, "the_cell's_moment_μB": 2, "moment_on_the_guest_μB": 0.16, "highest_filled_orbital": {"eV": 0.01, "percent_on_the_guest": 20}, "lowest_empty_orbital": {"eV": 0.39, "percent_on_the_guest": 18}}, "-1": {"no_atom_moved_in_this_functional": true, "nearest_atoms_Å": {"C": [1.99, 2.0, 2.04, 2.05]}, "guest_off_its_site_Å": 0.04, "largest_move_of_a_host_atom_Å": 0.14, "the_cell's_moment_μB": 1, "moment_on_the_guest_μB": 0.08, "highest_filled_orbital": {"eV": 0.31, "percent_on_the_guest": 19}, "lowest_empty_orbital": {"eV": 0.59, "percent_on_the_guest": 18}}, "-2": {"no_atom_moved_in_this_functional": true, "nearest_atoms_Å": {"C": [2.02, 2.02, 2.02, 2.03]}, "guest_off_its_site_Å": 0.01, "largest_move_of_a_host_atom_Å": 0.14, "the_cell's_moment_μB": 0, "highest_filled_orbital": {"eV": 0.56, "percent_on_the_guest": 19}, "lowest_empty_orbital": {"eV": 3.05, "percent_on_the_guest": 0}}}}, "HSE06": {"moments_and_shares": "Hirshfeld's and Voronoi's, in our DFT code", "nearest_atoms_of_the_replaced_atom_Å": {"C": [1.89, 1.89, 1.89, 1.89]}, "by_charge": {"+1": {"nearest_atoms_Å": {"C": [2.05, 2.05, 2.07, 2.08]}, "guest_off_its_site_Å": 0.02, "largest_move_of_a_host_atom_Å": 0.18, "the_cell's_moment_μB": 3, "moment_on_the_guest_μB": 0.32, "highest_filled_orbital": {"eV": -0.18, "percent_on_the_guest": 1}, "lowest_empty_orbital": {"eV": 0.76, "percent_on_the_guest": 11}}, "0": {"nearest_atoms_Å": {"C": [1.97, 2.04, 2.1, 2.1]}, "guest_off_its_site_Å": 0.07, "largest_move_of_a_host_atom_Å": 0.18, "the_cell's_moment_μB": 2, "moment_on_the_guest_μB": 0.21, "highest_filled_orbital": {"eV": 0.02, "percent_on_the_guest": 10}, "lowest_empty_orbital": {"eV": 0.89, "percent_on_the_guest": 10}}, "-1": {"nearest_atoms_Å": {"C": [2.0, 2.01, 2.02, 2.16]}, "guest_off_its_site_Å": 0.08, "largest_move_of_a_host_atom_Å": 0.19, "the_cell's_moment_μB": 1, "moment_on_the_guest_μB": 0.1, "highest_filled_orbital": {"eV": 0.26, "percent_on_the_guest": 9}, "lowest_empty_orbital": {"eV": 1.22, "percent_on_the_guest": 10}}, "-2": {"nearest_atoms_Å": {"C": [2.04, 2.04, 2.04, 2.05]}, "guest_off_its_site_Å": 0.01, "largest_move_of_a_host_atom_Å": 0.16, "the_cell's_moment_μB": 0, "highest_filled_orbital": {"eV": 0.49, "percent_on_the_guest": 9}, "lowest_empty_orbital": {"eV": 3.59, "percent_on_the_guest": 0}}}}, "DD-RSH-CAM": {"moments_and_shares": "Hirshfeld's and Voronoi's, in our DFT code", "nearest_atoms_of_the_replaced_atom_Å": {"C": [1.89, 1.89, 1.89, 1.89]}, "by_charge": {"+1": {"nearest_atoms_Å": {"C": [2.07, 2.07, 2.09, 2.09]}, "guest_off_its_site_Å": 0.02, "largest_move_of_a_host_atom_Å": 0.19, "the_cell's_moment_μB": 3, "moment_on_the_guest_μB": 0.3, "highest_filled_orbital": {"eV": -0.19, "percent_on_the_guest": 1}, "lowest_empty_orbital": {"eV": 1.13, "percent_on_the_guest": 10}}, "0": {"nearest_atoms_Å": {"C": [1.98, 2.06, 2.11, 2.11]}, "guest_off_its_site_Å": 0.07, "largest_move_of_a_host_atom_Å": 0.19, "the_cell's_moment_μB": 2, "moment_on_the_guest_μB": 0.19, "highest_filled_orbital": {"eV": 0.06, "percent_on_the_guest": 10}, "lowest_empty_orbital": {"eV": 1.24, "percent_on_the_guest": 10}}, "-1": {"nearest_atoms_Å": {"C": [2.01, 2.02, 2.02, 2.18]}, "guest_off_its_site_Å": 0.08, "largest_move_of_a_host_atom_Å": 0.21, "the_cell's_moment_μB": 1, "moment_on_the_guest_μB": 0.09, "highest_filled_orbital": {"eV": 0.26, "percent_on_the_guest": 8}, "lowest_empty_orbital": {"eV": 1.57, "percent_on_the_guest": 9}}, "-2": {"nearest_atoms_Å": {"C": [2.05, 2.05, 2.05, 2.05]}, "guest_off_its_site_Å": 0.01, "largest_move_of_a_host_atom_Å": 0.17, "the_cell's_moment_μB": 0, "highest_filled_orbital": {"eV": 0.48, "percent_on_the_guest": 8}, "lowest_empty_orbital": {"eV": 3.8, "percent_on_the_guest": 0}}}}}, "structure": {"host": {"relaxed_in": "r²SCAN", "relaxed_by": "our DFT code", "cell": {"a": 3.078, "c": 10.077}, "sites": [["Si", "2a", 0, 0, 0], ["Si", "2b", "1/3", "2/3", 0.2501], ["C", "2a", 0, 0, 0.1874], ["C", "2b", "1/3", "2/3", 0.4381]], "starting_structure": "a calculated one from the Alexandria database"}, "defect_in_r²SCAN": {"supercell_vectors_Å": [[0.0, 0.0, 10.077], [9.233, 5.331, 0.0], [0.0, 10.662, 0.0]], "the_16_nearest_atoms_from_the_guest_by_charge_Å": {"0, not settled": [["C", 1.6, 0.92, -0.7], ["C", -0.07, -0.04, 2.03], ["C", -0.05, -1.96, -0.68], ["C", -1.72, 0.94, -0.68], ["Si", 1.49, 0.86, 2.5], ["Si", 1.51, 2.63, -0.02], ["Si", 3.04, -0.01, -0.02], ["Si", 1.52, 0.88, -2.53], ["Si", 1.51, -2.69, 0.0], ["Si", -1.58, 2.65, 0.0], ["Si", -0.04, -1.8, -2.54], ["Si", -1.58, 0.87, -2.54], ["Si", -1.6, 0.86, 2.53], ["Si", -0.06, -1.81, 2.53], ["Si", -3.14, -0.03, 0.0], ["Si", -1.6, -2.71, 0.0]], "-1": [["C", 1.62, 0.94, -0.7], ["C", -0.02, -0.01, 2.0], ["C", -0.05, -1.91, -0.71], ["C", -1.69, 0.92, -0.71], ["Si", 3.05, 0.01, -0.03], ["Si", 1.5, 0.87, 2.51], ["Si", 1.53, 2.64, -0.03], ["Si", 1.5, -2.66, -0.02], ["Si", -1.56, 2.64, -0.02], ["Si", -0.03, -1.77, 2.51], ["Si", -1.55, 0.87, 2.51], ["Si", 1.53, 0.89, -2.53], ["Si", -1.56, -2.69, -0.03], ["Si", -3.11, -0.01, -0.03], ["Si", -0.03, -1.79, -2.55], ["Si", -1.57, 0.88, -2.55]], "-2": [["C", -1.65, 0.95, -0.68], ["C", 0.0, -1.91, -0.68], ["C", 1.65, 0.95, -0.68], ["C", 0.0, 0.0, 2.03], ["Si", -3.07, 0.02, -0.02], ["Si", 1.55, 2.65, -0.02], ["Si", -1.55, 2.65, -0.02], ["Si", -1.52, -2.67, -0.02], ["Si", 1.52, -2.67, -0.02], ["Si", 3.07, 0.02, -0.02], ["Si", -1.52, 0.88, 2.52], ["Si", 0.0, -1.75, 2.52], ["Si", 0.0, -1.79, -2.5], ["Si", -1.55, 0.9, -2.5], ["Si", 1.52, 0.88, 2.52], ["Si", 1.55, 0.9, -2.5]]}}}, "notes": {"on all the methods": ["Charges from +2 to −2 were calculated, in a supercell of 96 atoms whose images lie 10.1 Å apart. There, at one mean-value k-point, away from Γ, VASP relaxed 64 defect structures with PBEsol, and then, with r²SCAN, the best at each charge that the defect held. A relaxation stops, often at its first step in the second functional, once it is predicted to gain under 4 meV more in the first or 8 meV in the second (16 after its first step), and that gain is counted. One that runs out of steps may have up to 50 meV left. The size correction (after Kumagai and Oba) uses a static permittivity of 9.8 to 10.4 by axis. Of the structures in PBEsol, 24 began from random distortions on the reported site, at charges of +1, 0, −1 and −2. Where PBEsol left other forms near the best there, the lowest few were relaxed in r²SCAN too. That stage found no clearly lower state that is counted. Each of two sites of Si had its own search through the charges. The numbers here are for the site Si2, on which the defect costs least in r²SCAN, to within 0.05 eV, at a charge of 0.", "The levels on the other site are only for information, and are from r²SCAN's energies in the first supercell, counted from HSE06's valence-band top. On Si1 it costs 0.07 eV more in mid-gap, and has (0/−1) at 0.95 eV; (−1/−2) at 1.54 eV, though not all of that is settled.", "Only the nearest neighbours are listed, so longer bonds may be left out.", "An element's sites are numbered in the order in which the structure lists them.", "Every value leaves out spin–orbit coupling, which in r²SCAN hardly changes the host's gap.", "The host was relaxed with its symmetry kept. On a coarser k-mesh that both codes took, VASP's gap with the supercell's PAW files differs from our DFT code's in HSE06 by +0.004 eV (+0.1%), and in DD-RSH-CAM by +0.027 eV (+0.8%).", "DD-RSH-CAM's share of exact exchange comes from the electronic permittivity in r²SCAN, and wasn't made self-consistent. Fitted to the screening in the random-phase approximation on r²SCAN's bands, its inverse range is 1.45 Å⁻¹.", "The search can still miss a lower structure. In 91 settled defects of a random sample, twelve further random starting structures at each charge that they held lowered the least energy at some Fermi level by over 0.1 eV in 11, in r²SCAN's first supercell. The median of those falls was 0.4 eV (17% of the gap), and the largest 1.9 eV. Counting unstable charges too, 27 of 424 states fell by over 0.1 eV. This record's values include no such further random structures.", "To scale any error here, 0.1 eV is 3.2% of this crystal's gap in HSE06. The tests and other runs of ours that the methods' notes cite mostly used earlier builds of the programs."], "on r²SCAN": ["Aligned by the mean electrostatic potential, HSE06's valence-band top lies 0.48 eV below r²SCAN's, and its conduction-band bottom 0.05 eV above r²SCAN's, whose gap is 2.61 eV with the supercell's settings. Unless it is said below, a deep level stays put while those edges move, so its depth changes by that edge's shift.", "With r²SCAN, VASP also relaxed the states that are stable or nearly so in a larger supercell, of 184 atoms whose images lie 13.0 Å apart, and corrected them likewise. That changed their energies by −0.04 eV at +1, +0.02 eV at 0, +0.03 eV at −1, +0.05 eV at −1 with the hole trapped and −0.03 eV at −2. The results include those changes, while the structures and the relaxation that follows a capture are the first cell's. Any other charge takes the change of the nearest one that was repeated without a trapped carrier. Counting from the valence-band top, the first cell alone gave (0/−1) at 0.98 eV; (−1/−2) at 1.53 eV. Not all of that is settled.", "It isn't clear whether one of its orbitals shifts with a band edge from r²SCAN to HSE06, which leaves its donor level and its acceptor level unsettled.", "At a charge of −2, it has 4 C at 2.02 Å, where Si had 4 C at 1.89 Å. At a charge of −1, with one unpaired electron and 56% of the atoms' spin on two C and one Zn, it has 4 C at 1.99 to 2.05 Å, where Si had 4 C at 1.89 Å. At a charge of 0, with two unpaired electrons and 58% of the atoms' spin on three C and one Zn, it has 4 C at 1.98 to 2.08 Å, where Si had 4 C at 1.89 Å.", "At a charge of −1 the defect can capture an electron from the conduction-band bottom, which frees 1.67 eV. The atoms then move, by 0.5 amu^½ Å in mass-weighted distance, and give 0.24 eV to phonons, so the emission peaks at 1.44 eV. Of that relaxation, 0.09 eV is the correction for the cell's size, mostly for the ions' polarisation beyond it. The motion and its forces are only those within the cell. By the forces that set off that motion, the phonons' mean energy is 85 meV, and so the Huang–Rhys factor is 2.8. That makes the band 0.33 eV wide at half its height in the cold, and 0.35 eV at 300 K. The two states' parabolas cross 2.2 eV up, which is the classical barrier to capture without light. Any error in HSE06's gap passes into these energies. Stiff modes rule the phonons' mean energy, so the Huang–Rhys factor is a lower bound. In our tests of an earlier version of this method in GaN, emission peaks were 0.15 to 0.9 eV too low, or 4 to 26% of its gap.", "These numbers aren't settled, and are only for information. With the Fermi level at the valence-band top, the formation energy came out at 4.01 eV at a charge of +1 and 4.00 eV at 0. Counted from the valence-band top, the runs put the level (0/−1) at 1.00 eV.", "With the Fermi level at the valence-band top, the formation energy is 5.62 eV at a charge of +2. By these runs that charge is never stable, and in a larger cell the defect may not keep it.", "HSE06 often makes so wide a gap too narrow, by a few tenths of an eV or, in the widest, by over 2 eV, so levels may lie further from one edge or both than is given, and one just inside the true gap may be missed. The edges' error also passes into the formation energies of charged states, and of those with a shallow or localised carrier.", "The chemical potentials rest on energies at 0 K in r²SCAN, by our DFT code, of the elements, the host and any competing phases, each relaxed within its symmetry and searched for lower magnetic states in small cells. Those phases were picked from lists of known and predicted crystals by earlier calculations and learned potentials' estimates, so one may have been missed. Unmeasured cells that seem to be only the host with a little of the guest weren't counted."], "on HSE06": ["Our DFT code then relaxed the perfect cell and six of the defect's structures in HSE06, on the same lattice. The perfect cell's atoms hardly moved. The valence-band top and the gap of 3.14 eV are HSE06's by our DFT code for the crystal's own cell, whose atoms were relaxed likewise, but on a k-mesh and with its symmetry kept. That hardly changed the gap.", "The study in r²SCAN doesn't give +1 as a stable charge. In the hybrid, our test of the orbitals doesn't show the last carriers there to be the band's own. They may still lie largely on the host's atoms, so that charge is less sure.", "At each structure's end our DFT code searched for a lower electronic state, with the net spin free. The atoms were held in that search, so it can miss a state that is lower only once they have moved. At a charge of +2 it found a state 0.16 eV lower, with a net moment of 2.0 μB, which isn't counted, since a carrier is in a band or a wide orbital there, which gains too much by exchange with itself in so small a cell.", "With r²SCAN, VASP also relaxed the states that are stable or nearly so in a larger supercell, of 184 atoms whose images lie 13.0 Å apart, and corrected them likewise. That changed their energies by −0.04 eV at +1, +0.02 eV at 0, +0.03 eV at −1 and −0.03 eV at −2. HSE06 wasn't run in that cell, and its energies at those charges are given the same changes. Any other charge takes the change of the nearest one that was repeated without a trapped carrier. Where its own hole is spread and not trapped, that state takes the change of the one without it.", "As the Fermi level rises through the gap, the defect's charge goes from +1 to 0, then −1, then −2. (+1/0) lies 0.24 eV above the valence-band top and 2.90 eV below the conduction-band bottom. (0/−1) lies 0.74 eV above the valence-band top and 2.40 eV below the conduction-band bottom. (−1/−2) lies 1.24 eV above the valence-band top and 1.90 eV below the conduction-band bottom.", "Counting from the valence-band top, the study from r²SCAN's energies, in the same gap, has (0/−1) at 1.00 eV; (−1/−2) at 1.47 eV. Not all of that study's levels are settled.", "At a charge of −2, it has 4 C at 2.04 Å, where Si had 4 C at 1.89 Å. At a charge of −1, with one unpaired electron and 37% of the atoms' spin on one C, it has 4 C at 2.00 to 2.16 Å, where Si had 4 C at 1.89 Å. At a charge of 0, with two unpaired electrons and 56% of the atoms' spin on three C and one Zn, it has 4 C at 1.97 to 2.10 Å, where Si had 4 C at 1.89 Å. At a charge of +1, with three unpaired electrons and 57% of the atoms' spin on four C and one Zn, it has 4 C at 2.05 to 2.08 Å, where Si had 4 C at 1.89 Å.", "The defect's own relaxation in HSE06 gained 0.07 eV at +2, 0.02 eV at +1, 0.01 eV at 0, 0.05 eV at −1 and 0.01 eV at −2.", "At a charge of −1 the defect can capture an electron from the conduction-band bottom, which frees 1.90 eV. Of that relaxation, 0.09 eV is the correction for the cell's size, mostly for the ions' polarisation beyond it. The motion and its forces are only those within the cell. By the forces that set off that motion, the phonons' mean energy is 78 meV, and so the Huang–Rhys factor is 4.4. That makes the band 0.38 eV wide at half its height in the cold, and 0.40 eV at 300 K. The two states' parabolas cross 1.8 eV up, which is the classical barrier to capture without light. Any error in HSE06's gap passes into these energies. Stiff modes rule the phonons' mean energy, so the Huang–Rhys factor is a lower bound. This hybrid's light, as it's calculated here, wasn't checked against measurement.", "HSE06 often makes so wide a gap too narrow, by a few tenths of an eV or, in the widest, by over 2 eV, so levels may lie further from one edge or both than is given, and one just inside the true gap may be missed.", "The search can miss holes that are trapped on separate anions, and the hybrid was given a further start for them only where its notes say so, on one choice of atoms. So a state with several holes may lie lower than any here, by some tenths of an eV or more, which would move or add levels on the valence band's side."], "on DD-RSH-CAM": ["Our DFT code then relaxed the perfect cell and six of the defect's structures in DD-RSH-CAM, on the same lattice. The perfect cell's atoms hardly moved. The valence-band top and the gap of 3.34 eV are DD-RSH-CAM's by our DFT code for the crystal's own cell, whose atoms were relaxed likewise, but on a k-mesh and with its symmetry kept. That hardly changed the gap. DD-RSH-CAM's share of exact exchange falls from 100% at short range to 15% at long range, which is the inverse of the crystal's electronic permittivity, and is half way between at 0.3 Å.", "The study in r²SCAN doesn't give +1 as a stable charge. In the hybrid, our test of the orbitals doesn't show the last carriers there to be the band's own. They may still lie largely on the host's atoms, so that charge is less sure.", "At each structure's end our DFT code searched for a lower electronic state, with the net spin free. The atoms were held in that search, so it can miss a state that is lower only once they have moved. At a charge of +2 it found a state 0.22 eV lower, with a net moment of 2.0 μB, which isn't counted, since a carrier is in a band or a wide orbital there, which gains too much by exchange with itself in so small a cell.", "With r²SCAN, VASP also relaxed the states that are stable or nearly so in a larger supercell, of 184 atoms whose images lie 13.0 Å apart, and corrected them likewise. That changed their energies by −0.04 eV at +1, +0.02 eV at 0, +0.03 eV at −1 and −0.03 eV at −2. DD-RSH-CAM wasn't run in that cell, and its energies at those charges are given the same changes. Any other charge takes the change of the nearest one that was repeated without a trapped carrier. Where its own hole is spread and not trapped, that state takes the change of the one without it.", "As the Fermi level rises through the gap, the defect's charge goes from +1 to 0, then −1, then −2. (+1/0) lies 0.44 eV above the valence-band top and 2.90 eV below the conduction-band bottom. (0/−1) lies 0.92 eV above the valence-band top and 2.42 eV below the conduction-band bottom. (−1/−2) lies 1.40 eV above the valence-band top and 1.93 eV below the conduction-band bottom.", "Counting from the valence-band top, the study from r²SCAN's energies, in HSE06's gap of 3.1 eV, has (0/−1) at 1.00 eV; (−1/−2) at 1.47 eV. That puts (0/−1) 2.14 eV and (−1/−2) 1.67 eV below HSE06's conduction-band bottom. Not all of that study's levels are settled.", "At a charge of −2, it has 4 C at 2.05 Å, where Si had 4 C at 1.89 Å. At a charge of −1, with one unpaired electron and 39% of the atoms' spin on one C, it has 4 C at 2.01 to 2.18 Å, where Si had 4 C at 1.89 Å. At a charge of 0, with two unpaired electrons and 57% of the atoms' spin on three C and one Zn, it has 4 C at 1.98 to 2.11 Å, where Si had 4 C at 1.89 Å. At a charge of +1, with three unpaired electrons and 58% of the atoms' spin on four C and one Zn, it has 4 C at 2.08 Å, where Si had 4 C at 1.89 Å.", "The defect's own relaxation in DD-RSH-CAM gained 0.12 eV at +2, 0.04 eV at +1, 0.03 eV at 0, 0.08 eV at −1 and 0.02 eV at −2.", "At a charge of −1 the defect can capture an electron from the conduction-band bottom, which frees 1.93 eV. The atoms then move, by 0.9 amu^½ Å in mass-weighted distance, and give 0.36 eV to phonons, so the emission peaks at 1.57 eV. Of that relaxation, 0.09 eV is the correction for the cell's size, mostly for the ions' polarisation beyond it. The motion and its forces are only those within the cell. By the forces that set off that motion, the phonons' mean energy is 77 meV, and so the Huang–Rhys factor is 4.7. That makes the band 0.39 eV wide at half its height in the cold, and 0.41 eV at 300 K. The two states' parabolas cross 1.7 eV up, which is the classical barrier to capture without light. Any error in DD-RSH-CAM's gap passes into these energies. Stiff modes rule the phonons' mean energy, so the Huang–Rhys factor is a lower bound. This hybrid's light, as it's calculated here, wasn't checked against measurement.", "The search can miss holes that are trapped on separate anions, and the hybrid was given a further start for them only where its notes say so, on one choice of atoms. So a state with several holes may lie lower than any here, by some tenths of an eV or more, which would move or add levels on the valence band's side."]}, "run_times": ["HSE06 single point, with a search for lower states, in our DFT code, 2 runs (96 atoms): 98 to 147 s each on 8 vCPUs (AMD EPYC).", "HSE06 relaxation, with a search for lower states, in our DFT code (96 atoms): 65 s on 8 vCPUs (AMD EPYC).", "HSE06 band edges of the host in our DFT code, 2 runs (8 atoms): 6 to 9 s each on 16 vCPUs (AMD EPYC).", "HSE06 relaxation of the host's own cell in our DFT code (8 atoms): 11 s on 8 vCPUs (AMD EPYC).", "HSE06 relaxation, with a search for lower states, in our DFT code, 6 runs (96 atoms): 11 to 58 s each on one H200.", "DD-RSH-CAM single point, with a search for lower states, in our DFT code, 2 runs (96 atoms): 65 to 237 s each on 8 vCPUs (AMD EPYC).", "DD-RSH-CAM relaxation, with a search for lower states, in our DFT code (96 atoms): 75 s on 8 vCPUs (AMD EPYC).", "DD-RSH-CAM band edges of the host in our DFT code, 2 runs (8 atoms): 7 to 9 s each on 16 vCPUs (AMD EPYC).", "DD-RSH-CAM relaxation of the host's own cell in our DFT code (8 atoms): 19 s on 8 vCPUs (AMD EPYC).", "DD-RSH-CAM relaxation, with a search for lower states, in our DFT code, 6 runs (96 atoms): 20 to 74 s each on one H200.", "HSE06 single point of a reference in our DFT code, 2 runs (2 atoms): 7 to 23 s each on 8 vCPUs (AMD EPYC).", "r²SCAN single point, with a search for lower states, in our DFT code, 4 runs (96 atoms): 39 to 127 s each on 8 vCPUs (AMD EPYC, Intel Xeon).", "r²SCAN single point of a reference in our DFT code, 2 runs (2 atoms): 2 to 4 s each on 8 vCPUs (AMD EPYC)."]}